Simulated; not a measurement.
{"formula": "EuB2O4", "space_group": "Pbcn", "property": "relaxed structure and formation energy", "method": {"name": "r²SCAN", "program": "dft", "known_error": "On oxides and halides in our tests, it missed measured formation enthalpies by 0.07 eV per atom and volumes by 1% on average. Its competing phases and elements may have used any of our builds. Put on one zero, their energies agreed within 0.13 meV per atom in nine of ten, but about one magnetic run in fifty ended in another state."}, "notes": ["A learned potential took the relaxation's first steps, and DFT finished it. No distortion of lower symmetry was looked for, except any that an order of spins or orbitals brings, so the crystal may be unstable against one.", "The hull is built from a list of measured and predicted phases of these elements, in the same method. Most of those were relaxed by a learned potential and then loosely by DFT, which in a few left the potential's cell as it was.", "A label such as O1 counts that element's sites, in the structure's order.", "Our list of phases has no other structure of this formula, so none was compared.", "r²SCAN can make the volume of a compound of divalent Eu 5% too small.", "r²SCAN can choose the wrong magnetic order, or give one to a crystal that really has none."], "caution": "Some of these results are doubtful; see the notes after them.", "values": {"formation_energy_eV_per_atom": -2.866, "energy_above_hull_meV_per_atom": 11, "cohesive_energy_eV_per_atom": 6.57, "band_gap_eV": 0.34, "gap_is_direct": true, "least_direct_gap_eV": 0.34, "density_g_per_cm3": 4.62, "volume_Å3_per_atom": 12.2, "magnetic_order": "ferromagnetic", "kind_of_order_is_decided_in_this_method": false, "net_moment_μB_per_formula_unit": 7.0, "dimensions_of_bonding": 3, "is_polar": false, "nearest_neighbours_Å": {"B–O": 1.33, "Eu–O": 2.51}, "neighbours": {"Eu": "8 O at 2.51 to 2.74 Å", "B": "3 O (1 at 1.33, 1 at 1.39 and 1 at 1.41 Å)", "O1": "1 B at 1.33 Å and 3 Eu (1 at 2.51, 1 at 2.53 and 1 at 2.74 Å)", "O2": "2 B at 1.39 and 1.41 Å (132° apart) and 1 Eu at 2.68 Å"}, "shortest_distances_of_other_pairs_Å": {"Eu–Eu": 3.86}, "lowest_mixture_of_other_formulas": [{"formula": "EuB4O7", "space_group": "Pmn2_1", "share_of_atoms": 0.644, "formation_energy_eV_per_atom": -2.792, "structure_is_from": "the Materials Project"}, {"formula": "Eu12O3(BO3)8", "space_group": "P-62m", "share_of_atoms": 0.341, "formation_energy_eV_per_atom": -3.142, "structure_is_by_analogy": true}, {"formula": "EuB6", "space_group": "Pm-3m", "share_of_atoms": 0.015, "formation_energy_eV_per_atom": -0.55, "structure_is_from": "the Materials Project"}], "energy_above_that_mixture_meV_per_atom": 11}, "measured": ["Measured at an unlisted temperature: a = 12.063 Å, b = 4.343 Å and c = 6.593 Å (Machida et al., Acta Crystallographica B, 1979; COD 2105400). The relaxed volume is 1.1% smaller. In the measured cell, the relaxed fractional coordinates put every atom within 0.03 Å of its measured place.", "Measured: density 4.61 g/cm³.", "Measured: volume 12.34 Å³/atom (diffraction)."], "structure": {"cell": {"a": 12.044, "b": 4.34, "c": 6.533}, "sites": [["Eu", "4c", 0, 0.2373, 0.25], ["B", "8d", 0.1944, 0.3281, 0.6271], ["O", "8d", 0.0911, 0.2329, 0.5949], ["O", "8d", 0.2111, 0.3525, 0.1479]], "relaxed_in": "r²SCAN", "before_relaxation": {"source": "a measured one from the Crystallography Open Database", "space_group": "Pbcn", "cell": {"a": 12.063, "b": 4.343, "c": 6.593}, "sites": [["Eu", "4c", 0, 0.239, 0.25], ["B", "8d", 0.1944, 0.3281, 0.6247], ["O", "8d", 0.0914, 0.235, 0.5935], ["O", "8d", 0.2111, 0.353, 0.144]]}}, "notes_on_the_results": {"notes": ["Through its 8 O, Eu shares edges with 6 Eu and 2 B, and corners with 6 B. Through its 3 O, B shares an edge with 1 Eu, and corners with 3 Eu and 2 B (B–O–B 132°).", "The formation energy is relative to distorted bcc Eu (antiferromagnetic in r²SCAN), α-rhombohedral B and O₂ molecules.", "The relaxed crystal is itself among the listed phases, one from the Materials Project, and the Materials Project or the COD lists a sample in its space group.", "Going by its formulas, the lowest mixture of competing phases holds more trivalent Eu than the crystal does. r²SCAN binds that ion too weakly, and so puts the crystal too low against that mixture.", "The magnetic order is undecided, since the lowest states are too close to rank with confidence.", "The gap depends on the order: in r²SCAN and on the same k-points, another state, with opposed spins and no net moment, has a gap that is 0.09 eV wider.", "The band gap is direct, at Γ. Both edges of the gap belong to the majority spin. r²SCAN puts europium's filled 4f states too high, so the real gap may be much wider than r²SCAN's."]}, "run_times": {"relaxation_and_ground_state": ["The learned potential PET-OMat, first guess at the structure, which DFT may not use (28 atoms): 8 s on 4 vCPUs (Intel Xeon).", "r²SCAN single point (28 atoms, 24 k-points, spin-polarised): 25 s on 4 vCPUs (AMD EPYC).", "r²SCAN single point, 20 runs (spin-polarised): from 10 s (28 atoms, 60 k-points, light settings) to 85 s (56 atoms, 60 k-points) on 16 vCPUs (AMD EPYC), summing to 7.8 min.", "r²SCAN relaxation (28 atoms, 60 k-points, spin-polarised, 7 steps): 27 s on 16 vCPUs (AMD EPYC).", "r²SCAN single point with band energies, 2 runs (28 atoms, 120 k-points, spin-polarised): 26 s (bands at 4 k-points) and 37 s (bands at 101 k-points) on 16 vCPUs (AMD EPYC).", "Together these used 2.5 vCPU-hours."]}}